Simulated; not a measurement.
{"formula": "BaVO2(PO4)", "space_group": "P2_1/c", "property": "spin–orbit splittings at the band edges", "method": {"name": "r²SCAN with spin–orbit coupling", "program": "dft", "known_error": "In our tests on 11 semiconductors with no atom heavier than tellurium, r²SCAN's split-off energies were typically 5% under the measured ones (in Carrier and Wei, arXiv:cond-mat/0403409), while its gaps are usually too narrow, and its spin splittings have had only one test against measurement (Sakano et al., arXiv:1205.3005)."}, "notes": ["The bands, and so the gap, were made self-consistent with spin–orbit coupling, with no atom moved.", "The crystal has an inversion, which with time reversal keeps every level twofold, so no band's spins are split.", "Coordinates of k are in the reciprocal axes of the conventional cell.", "The remaining notes are on the crystal's structure and ground state.", "In our tests on thirteen oxides of pentavalent V, the gap in r²SCAN was from 13% narrower than the measured one to 30% wider, and more often wider."], "values": {"r²SCAN_gap_without_the_coupling_eV": 2.8, "r²SCAN_gap_with_the_coupling_eV": 2.8, "valence_top_at": "Γ", "conduction_bottom_at": "near k = (0.46, 0.04, 0.17)", "valence_spin_splitting_meV": 0, "valence_spin_splitting_coefficient_α_eV_Å": 0, "conduction_spin_splitting_meV": 0, "conduction_spin_splitting_coefficient_α_eV_Å": 0}, "structure": {"cell": {"a": 5.704, "b": 10.027, "c": 8.69, "beta": 91.11}, "sites": [["Ba", "4e", 0.1497, 0.1903, 0.0865], ["V", "4e", 0.3442, 0.5875, 0.0849], ["P", "4e", 0.3474, 0.6163, 0.7201], ["O", "4e", 0.0975, 0.6296, 0.1601], ["O", "4e", 0.1289, 0.5859, 0.6255], ["O", "4e", 0.2845, 0.6689, 0.884], ["O", "4e", 0.311, 0.0675, 0.516], ["O", "4e", 0.4862, 0.0181, 0.2339], ["O", "4e", 0.4936, 0.2238, 0.8515]], "relaxed_in": "r²SCAN", "starting_structure": "a measured one from the Crystallography Open Database"}, "ground_state": {"method": "r²SCAN", "program": "dft", "energy_above_hull_meV_per_atom": 0, "magnetic_order": "none"}, "notes_on_the_results": {"notes": ["Without the coupling, neither edge is a threefold level that lies clear of the other bands, so no split-off energy is given."]}, "run_times": {"this_property": ["r²SCAN+SOC single point with band energies (36 atoms, 24 k-points, with a search for the band edges over many further k-points): 40 s on 16 vCPUs (AMD EPYC)."]}}